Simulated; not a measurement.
{"step": "MoO2I2* → MoO2I* + I*", "covered_by": "Al*, 6 in the cell, or 5.4 a nm²", "face": "Mo(321)", "about": "Part of a network of reactions for the thermal atomic layer deposition of Mo on itself. The slab was cut from the crystal at rev-vdW-DF2's lattice (a = 3.149 Å), and is 8.2 Å thick, with its lowest 45% of atoms held. It has narrow (110) terraces, between close-packed steps. In rev-vdW-DF2's tests of this slab with Cl, CO and an adatom, a finer k-mesh than the energies' moved an energy of adsorption by up to 0.02 eV (0.9%), a wider cell (where the site was the same) by 0.010 eV (0.5%), and more held layers by 0.007 eV (0.4%), where the percentages are of those energies' mean size.", "method": "Plane-wave PAW DFT in our DFT code. rev-vdW-DF2 made the structures and vibrations, from starts that learned potentials proposed, and r²SCAN+rVV10, optB88-vdW and RPBE are single points on those structures. optB88-vdW is close kin to rev-vdW-DF2, so their agreement shows little. RPBE has no dispersion, so it binds large fragments too weakly, to the slab and to each other. A star marks what is adsorbed. Energies are electronic, with no zero-point energy unless they say so. PET-MAD ran with D3 dispersion. The slab is Mo66, with its lowest 30 atoms held, in a cell of 1.11 nm² by 25 Å, with a dipole correction. Its k-mesh is 2×2 shifted for structures and 3×3 for energies, which are extrapolated from a Gaussian smearing of 0.2 eV. Each energy had a search for lower electronic states. rev-vdW-DF2's also tested for a magnet, and the other methods have spin only where it found one. In a bond or a structure the slab's atoms are marked (s) and the layer's (l), and z is from the slab's highest atom under the layer alone. Atoms count as bonded within 1.22 times the sum of their covalent radii plus 0.1 Å, and hollows of different stacking aren't told apart. Wavenumbers are with the slab held still, so by the reduced mass the stretch of a bond to one of its atoms is too low, by up to about half where that atom is much the lighter. The layer is held still too, so the stretch of a heavy atom's bond to one of its light atoms can be several times too low. The layer serves as the surface. Its atoms stay near their places in the lowest arrangement found in which all touch the slab, and none of the slab's moves by over about 1.8 Å. Each energy is taken against that layer alone. Whatever the equation names is added to the whole layer. Whether such a layer would form, or last at a process's temperature, isn't tested here. Each reactant and product is at its lowest found, in a cell of its own with the whole layer.", "the_layer_alone_in_rev-vdW-DF2": {"copies_by_their_bonds": {"Al to 6 Mo": 6}, "contacts_of_bonding_length_between_copies": {"Al–Al": 6}}, "search": "The learned potential PET-MAD began 18 scans and 40 guesses with the bonds half made, and refined the lowest. DFT tried 3 of its lowest paths, and a lower one may exist. Moves between sites are taken to be faster than the step.", "known_errors": ["Against 15 barriers of small molecules on Ru, Rh, Ir and NiAl, derived from measurements (three are those of functionals that match molecular beams, one of them RPBE), the mean absolute error was 0.41 eV (46% of the mean size) in rev-vdW-DF2, 0.50 (55%) in r²SCAN+rVV10, 0.35 (39%) in optB88-vdW and 0.16 (18%) in RPBE. On average rev-vdW-DF2 put the 7 from the gas 0.56 eV (77%) too low, the 5 splittings on the surface 0.29 eV (31%) too low and the 3 recombinations 0.28 eV (22%) too high. In rev-vdW-DF2, 29 differences between them of over 0.2 eV (0.87 on average) were 58% off, and 86% had the right sign. So rev-vdW-DF2 missed our pass mark (0.2 eV and 25%, with differences under 50% off and 85% right in sign). RPBE met it. Trends between faces are barely tested. No measured case had a halogen, a precursor or a large ligand, or was on Mo or a silicide.", "In all 26 whole reactions that were checked against tabulated enthalpies (of metal halides, carbonyls and RuO₄), all four methods put the way from the gaseous precursor to the film too far uphill, by a mean 1.6 to 1.9 eV a molecule (47% to 57% of the mean size). Their spread doesn't show this error, and how it's shared among the steps is unknown.", "That check is of clean faces. Among spectators only two values were checked, water's binding among O on Ru and CO's barrier to burning among O on Rh (with 0.44 of a layer, against the measured 0.5), and the mean absolute error was 0.18 eV (20% of the mean size) in rev-vdW-DF2, 0.33 (37%) in r²SCAN+rVV10, 0.18 (21%) in optB88-vdW and 0.27 (30%) in RPBE. These are too few for a pass.", "A lower arrangement may exist. A fragment that is no step's reactant has seldom had such a start.", "Of 161 random states and tops on covered faces, a search twice as long from another seed found one lower by over 0.1 eV for 29 (18%), by 1.12 eV at most, and only a higher one for 25. It found one for 1 of the 2 that had none.", "In 14 random cases with no spin in the narrower cells, VASP's r²SCAN+rVV10 gave the saddles' heights over their two ends within 0.008 eV of this program's on average (1.0% of their mean size), and 0.04 eV at worst."], "outcome": "The top is a saddle that was converged on DFT's forces, with a negative curvature along its mode. DFT relaxations from its two sides gave the structures before and after it. Those could stop at 0.05 eV/Å, so either may be a shelf and no true minimum.", "top_above_the_reactants_eV": {"covered": {"rev-vdW-DF2": 0.25, "r²SCAN+rVV10": 0.25, "optB88-vdW": 0.28, "RPBE": 0.33, "range": "0.08 eV, 29% of their mean size (0.03 eV without RPBE)"}, "clean": {"rev-vdW-DF2": 0.19, "r²SCAN+rVV10": 0.18, "optB88-vdW": 0.2, "RPBE": 0.15}}, "top_above_the_free_molecule_eV": {"covered": {"rev-vdW-DF2": -5.61, "r²SCAN+rVV10": -6.01, "optB88-vdW": -5.62, "RPBE": -3.25, "range": "2.76 eV, 54% of their mean size (0.40 eV without RPBE)", "signs": "agree"}, "clean": {"rev-vdW-DF2": -6.87, "r²SCAN+rVV10": -7.64, "optB88-vdW": -6.7, "RPBE": -4.66}}, "rise_of_the_top_from_the_clean_face_eV": {"rev-vdW-DF2": 1.27, "r²SCAN+rVV10": 1.63, "optB88-vdW": 1.08, "RPBE": 1.41, "range": "0.55 eV, 41% of their mean size (0.55 eV without RPBE)", "signs": "agree"}, "rates": {"about": "By transition-state theory, at kT/h over the highest in free energy of the top and the two sides, with no tunnelling, diffusion or count of equivalent paths. Where two fragments meet, a constant is per site, and is to be multiplied by both coverages. The adsorbate's atoms vibrate harmonically on a rigid slab, with imaginary modes and those under 50 cm⁻¹ raised to that, which understates the entropy of what is loosely bound. They leave out the layer's own vibrations and the entropy of its arrangements. The products apart have no energy here, so no rise to them is counted.", "°C": [200, 300, 400], "forward": {"rev-vdW-DF2_zero_point_change_to_the_top_eV": -0.01, "rev-vdW-DF2_prefactor_over_the_top_at_300_°C_per_s": "4.4e+12", "log10_rate_constant_per_s": {"rev-vdW-DF2": [10.1, 10.6, 10.9], "r²SCAN+rVV10": [10.1, 10.5, 10.9], "optB88-vdW": [9.7, 10.3, 10.6], "RPBE": [9.3, 9.9, 10.3], "range": [0.8, 0.7, 0.6], "range_without_RPBE": [0.4, 0.3, 0.3]}}, "from_the_gas": {"about": "Of an ideal gas that is trapped at every collision, and then either leaves or takes this step, on 15 sites a nm².", "collisions_per_site_and_s_at_10_Pa": [4100.0, 3800.0, 3500.0], "log10_chance_per_collision": {"rev-vdW-DF2": [0.0, 0.0, 0.0], "r²SCAN+rVV10": [0.0, 0.0, 0.0], "optB88-vdW": [0.0, 0.0, 0.0], "RPBE": [0.0, 0.0, 0.0], "range": [0.0, 0.0, 0.0], "range_without_RPBE": [0.0, 0.0, 0.0]}}}, "in_rev-vdW-DF2": {"apart": {"MoO2I2*": "Mo to 2 Al and 4 Mo; I to 1 Mo; I to 2 Mo; O to 2 Al; O to 2 Al and 1 Mo"}, "along_the_path": {"before": {"eV_against_the_top_on_the_structures_mesh": -0.23, "parting_Mo1–I2_Å": 2.78, "bonded": "Mo to 2 Al and 4 Mo; I to 1 Mo; I to 2 Mo; O to 2 Al; O to 2 Al and 1 Mo"}, "top": {"eV_against_the_top_on_the_structures_mesh": 0.0, "parting_Mo1–I2_Å": 3.33, "bonded": "Mo to 2 Al and 4 Mo; I to 3 Mo; I to 2 Mo; O to 2 Al; O to 2 Al and 1 Mo"}, "after": {"eV_against_the_top_on_the_structures_mesh": -0.36, "parting_Mo1–I2_Å": 4.13, "bonded": "Mo to 3 Al and 3 Mo; I to 3 Mo; I to 2 Mo; O to 2 Al (×2)"}}, "at_the_top": {"bonds_to_the_slab_Å": {"Mo1–Mo(s)": [2.47, 2.73, 2.86, 3.24], "Mo1–Al(l)": [2.78, 3.23], "I2–Mo(s)": [2.83, 2.92, 3.12], "I3–Mo(s)": [2.85, 2.95], "O4–Al(l)": [1.82, 1.86], "O5–Al(l)": [1.84, 1.89], "O5–Mo(s)": [2.46]}, "own_bonds_Å": {"Mo1–I2": 3.33, "Mo1–I3": 2.87, "Mo1–O4": 2.1, "Mo1–O5": 2.13}, "bader_charge_e": -3.18, "bader_charges_e": {"Mo1": 0.73, "I2": -0.41, "I3": -0.39, "O4": -1.56, "O5": -1.55}, "work_function_eV": {"the_layer_alone": 4.58, "with_it": 4.3}, "wavenumbers_cm-1": "39i 50 55 68 90 107 111 141 153 229 345 426 441 465 544", "structure_Å": "Mo1 0.00 0.00 1.51; I2 -1.68 2.80 2.19; I3 2.66 -0.19 2.59; O4 -1.88 -0.71 2.11; O5 0.28 -2.11 1.54; Mo(s) -0.87 0.45 -0.76; Mo(s) 1.06 -1.46 -0.70; Mo(s) 0.19 2.90 0.07; Mo(s) 2.08 1.09 0.12; Al(l) -1.52 -2.31 1.24; Al(l) -3.17 -0.17 0.94; Mo(s) -2.86 2.32 -0.66; Mo(s) -1.86 4.81 0.08; Mo(s) 4.10 -0.86 0.11; Al(l) 0.89 -3.79 0.94"}}, "doubts": ["Some of these results are doubtful; see the notes after them."], "notes_on_the_results": {"doubts": ["On PET-MAD 52 of 112 starts of MoO2I2* broke up, so it may split as it lands. Its state is only the lowest that stayed whole.", "On PET-MAD 84 of 112 starts of MoO2I2* on the clean face broke up, so it may split as it lands. Its state is only the lowest that stayed whole."]}, "run_times": ["a search for a fragment's layers with the learned potential PET-MAD (90 atoms): 1,869 s on 16 vCPUs (AMD EPYC).", "anneals by molecular dynamics, and relaxations with a learned potential, and not DFT (72 atoms): 137 s on one shared H100.", "relaxations with a learned potential, and not DFT (72 atoms): 1 s on one shared H100.", "rev-vdW-DF2 relaxation of a slab in our DFT code, 3 runs (72 atoms): 69 to 82 s each on 16 vCPUs (AMD EPYC, Intel Xeon).", "rev-vdW-DF2 single point on a slab in our DFT code, with a search for lower electronic states, 3 runs (72 to 77 atoms): 49 to 532 s each on 16 vCPUs (AMD EPYC, Intel Xeon).", "a search for a fragment's poses with the learned potential PET-MAD (77 atoms): 757 s on 16 vCPUs (Intel Xeon).", "a search for a step's saddles with the learned potential PET-MAD (77 atoms): 684 s on 16 vCPUs (Intel Xeon).", "rev-vdW-DF2 search for a saddle and its ends in our DFT code, with the learned potential PET-MAD choosing the steps (77 atoms): 1,172 s on 16 vCPUs (Intel Xeon).", "r²SCAN+rVV10 single point on a slab in our DFT code, with a search for lower electronic states, 2 runs (72 to 77 atoms): 114 to 517 s each on 16 vCPUs (AMD EPYC, Intel Xeon).", "optB88-vdW single point on a slab in our DFT code, with a search for lower electronic states, 2 runs (72 to 77 atoms): 66 to 87 s each on 16 vCPUs (AMD EPYC, Intel Xeon).", "RPBE single point on a slab in our DFT code, with a search for lower electronic states, 2 runs (72 to 77 atoms): 54 to 71 s each on 16 vCPUs (AMD EPYC).", "rev-vdW-DF2 force constants of an adsorbate by finite differences in our DFT code (77 atoms): 394 s on 16 vCPUs (AMD EPYC)."]}